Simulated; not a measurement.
{"formula": "Ba3HfF10", "space_group": "Cmcm", "property": "point defect", "of": {"defect": "Ba on Hf's site"}, "method": {"name": "r²SCAN supercell at one k-point, searched from several starting structures in PBEsol, relaxed in VASP, given its energies by single points in our DFT code, corrected for its size, and set against HSE06's band edges", "program": "VASP 6.6.1 for the supercells' structures, with our DFT code for their energies, our DFT code for the band edges and the permittivity, and pydefect 0.10.1 for the correction", "known_error": "This sort of defect wasn't checked systematically, but donors' levels deeper than 0.1 eV were 0.4 eV from measured ones on average, and anion vacancies' 0.6 eV; formation energies were 0.5 eV off for Schottky and Frenkel pairs, nearly all in halides, and a like calculation of neutral oxygen vacancies was 0.8 eV off. All those tests but the oxygen vacancies' had VASP's energies for the supercells, and not our DFT code's. The cells weren't relaxed again in our DFT code, which would usually change the energies only slightly."}, "notes": ["Charges from +4 to −2 were calculated, in a supercell of 56 atoms whose images lie 10.6 Å apart. There, at one mean-value k-point, away from Γ, VASP relaxed 27 defect structures with PBEsol, and then, with r²SCAN, the best at each charge that the defect held. A relaxation stops, often at its first step in the second functional, once it is predicted to gain under 4 meV more in the first or 8 meV in the second, and that gain is counted. One that runs out of steps may have up to 50 meV left. The size correction (after Kumagai and Oba) uses a static permittivity of 8.1 to 13.9 by axis.", "Each charge's spin was chosen at a k-point that splits degenerate levels, and in PBEsol unless another came close there, so a higher one may be the true one. Only the nearest neighbours are listed, so longer bonds may be left out. HSE06 often makes so wide a gap too narrow, by a few tenths of an eV or, in the widest, by over 2 eV, so levels may lie further from one edge or both than is given, and one just inside the true gap may be missed. The edges' error also passes into the formation energies of charged states, and of those with a shallow or localised carrier.", "The remaining notes are on the crystal's structure and ground state.", "The gap of a halide in r²SCAN is typically 25 to 35% too narrow, by our tests."], "caution": "Some of these results are doubtful; see the notes after them.", "values": {"host_band_gap_eV": 8.95, "stable_charges": null, "transition_levels": [{"charges": "0/-1", "above_valence_band_eV": null, "below_conduction_band_eV": null}, {"charges": "-1/-2", "above_valence_band_eV": null, "below_conduction_band_eV": null}], "formation_energy_with_fermi_level_at_valence_band_top_eV": {"0": null, "-1": null, "-2": 7.81}, "formation_energy_with_fermi_level_in_mid_gap_eV": -1.14, "growth_for_these_energies": {"favours_the_defect": "most", "chemical_potentials_from_elements_at_0_K_eV": {"Ba": -10.37, "Hf": -17.09}, "in_equilibrium_with": ["F₂ gas at 1000 K and 1 bar", "solid BaF₂ from the Materials Project", "solid Ba₂HfF₈ (structure by analogy)"]}, "opposite_growth": {"chemical_potentials_from_elements_at_0_K_eV": {"Ba": -1.83, "Hf": 0.0}, "in_equilibrium_with": ["elemental Hf", "solid BaF₂ from the Materials Project", "solid Ba₂HfF₈ (structure by analogy)"], "adds_to_formation_energy_eV": 8.54}, "unpaired_electrons": {"0": null, "-1": 1, "-2": 0}}, "structure": {"cell": {"a": 10.964, "b": 13.302, "c": 6.084}, "sites": [["Ba", "4c", 0, 0.1117, 0.25], ["Ba", "8g", 0.2133, 0.3884, 0.25], ["Hf", "4c", 0, 0.68, 0.25], ["F", "8e", 0.1387, 0, 0], ["F", "8f", 0, 0.3976, 0.0394], ["F", "8g", 0.1621, 0.5961, 0.25], ["F", "16h", 0.1165, 0.2315, 0.5412]], "relaxed_in": "r²SCAN", "starting_structure": "a guess, made by putting other elements into another crystal's structure, and relaxing or resizing it with learned potentials"}, "ground_state": {"method": "r²SCAN", "program": "our DFT code", "energy_above_hull_meV_per_atom": 4, "magnetic_order": "none"}, "notes_on_the_results": {"notes": ["Aligned by the mean electrostatic potential, HSE06's valence-band top lies 1.06 eV below r²SCAN's, and its conduction-band bottom 0.57 eV above r²SCAN's, whose gap is 7.33 eV with the supercell's settings. These values leave out spin–orbit coupling, which hardly changes the ground state's gap. Unless it is said below, a deep level stays put while those edges move, so its depth changes by that edge's shift.", "The formation energies and levels are from single points in our DFT code with r²SCAN, at the same k-point, on the structures that VASP relaxed: the perfect cell's and the defect's at charges of +4, +3, +2, +1, 0, −1 and −2. The elements' energies are our DFT code's too, as the chemical potentials are. The structures, the spins, the orbitals that decide which states count and the relaxation that follows a capture are VASP's. So are r²SCAN's own gap and band edges above.", "At a charge of −2, it has 8 F at 2.45 to 2.61 Å, where Hf had 8 F at 2.04 to 2.15 Å. At a charge of −1, with one unpaired electron and 64% of the atoms' spin on four F and one Ba, it has 8 F at 2.42 to 2.57 Å, where Hf had 8 F at 2.04 to 2.15 Å. At a charge of 0, with two unpaired electrons and 55% of the atoms' spin on four F and one Ba, it has 8 F at 2.40 to 2.55 Å, where Hf had 8 F at 2.04 to 2.15 Å. At a charge of +1, with three unpaired electrons and 74% of the atoms' spin on six F, it has 8 F at 2.50 to 2.57 Å, where Hf had 8 F at 2.04 to 2.15 Å, and 2 F atoms have moved 0.6 to 0.7 Å away from the defect's site. At a charge of +3, with one unpaired electron and 68% of the atoms' spin on four F, it has 8 F at 2.53 to 2.84 Å, where Hf had 8 F at 2.04 to 2.15 Å, and lies 0.5 Å off the site, and 4 F atoms have moved 1.0 to 1.2 Å off their sites, and two F have formed a bond of 1.68 Å.", "These energies put the crystal 4 meV per atom above its competing phases of other formulas, which is within the functional's error, so it is taken as level with them, which narrows the chemical potentials' range or fixes them.", "The following capture's numbers are only for information, and aren't settled, since the energy of one of its two charges isn't. At a charge of −1 the defect can capture an electron from the conduction-band bottom, which frees 6.84 eV. The atoms then move, by 2.1 amu^½ Å in mass-weighted distance, and give 0.80 eV to phonons, so the emission peaks at 6.04 eV. Of that relaxation, 0.58 eV is the correction for the cell's size, mostly for the ions' polarisation beyond it. The motion and its forces are only those within the cell. By the forces that set off that motion, the phonons' mean energy is 39 meV. That makes the band 0.42 eV wide at half its height in the cold, and 0.52 eV at 300 K. The classical barrier to capture and the Huang–Rhys factor are too sensitive to the small forces that were left on the initial structure to be given. Any error in HSE06's gap passes into these energies. Stiff modes rule the phonons' mean energy, so a Huang–Rhys factor made from it would be a lower bound. The electron is taken from its band's edge, though by this method it first traps itself in this crystal, by 1.39 eV, which would lower the zero-phonon line by as much. In our tests in GaN, this method's emission peaks were 0.15 to 0.9 eV too low.", "Not every starting structure settled in the search for a distortion that traps a hole at a charge of −2, so a lower state at a charge of −1 may have been missed.", "This method gives each carrier all of its band edge's move from r²SCAN to HSE06, or none of it, though a carrier may really take a part. Carriers that several atoms near the defect share are given none, which may leave the calculated state too low at a charge of +4, +3, +2, +1, 0 and −1. Carriers in a wide orbital are given all of it, which raises the calculated state by 2.1 eV at a charge of +4, and may be too much. So the energy at a charge of +4, +3, +2, +1, 0 or −1 turns on that, and isn't settled. That leaves the list of stable charges and the levels (+3/+1), (+1/0), (0/−1) and (−1/−2) unsettled.", "These further numbers aren't settled. At a charge of −1 the search for a trapped hole found one that is bound by 3.44 eV, but without the hole that structure relaxes in PBEsol to 0.17 eV below the counted one at −2. The distortion that traps the hole costs 2.95 eV, so that its light would peak at 2.57 eV.", "At a charge of +1, but for the move of the valence-band top to HSE06's, holes are bound hardly more deeply than in the perfect crystal, if at all, and may lie on the host. So that charge isn't counted. The closed shell at a charge of +2 came out unstable beside a stable open one, from whose structure it wasn't started. So a lower form or spin of it may have been missed, and its energy and levels aren't settled. Whether a charge more positive than 0 is stable isn't known, since that turns on an energy that this method can't give.", "F₂ is taken as no richer than at 1000 K and 1 bar, and all else is at 0 K. With the Fermi level near enough to the conduction-band bottom its energy is below zero, so it would form until it had pushed the Fermi level back. The supercell's shape and volume were held, and the strain around this Ba reaches its images, so the formation energies may be too high or too low.", "At one or more charges, the potentials at the distant atoms, on which the correction for the supercell's size is aligned, disagree among themselves. So that correction is unusually uncertain there, and the values that it's likeliest to spoil aren't given.", "With two or more holes, this defect may have a lower structure than the search found, since the atoms around it can then bond or move in more ways than were tried. So the values that this is likeliest to change aren't given, and the others are for the structures that were found."]}, "run_times": {"this_property": ["Our DFT code, r²SCAN single point (28 atoms, 24 k-points): 13 s on 4 vCPUs (AMD EPYC).", "Our DFT code, HSE06 single point with band energies (28 atoms, 3×3×3 k-mesh, bands at 1 k-point): 2.8 min on 16 vCPUs (AMD EPYC).", "Our DFT code, r²SCAN single point with band energies (28 atoms, 54 k-points, bands at 4 k-points): 26 s on 4 vCPUs (AMD EPYC).", "Our DFT code, r²SCAN DFPT Γ-point phonons, permittivity and Born charges with their ground state (28 atoms, 24 k-points, further k-points of its own for the field's response): 64 s on 16 vCPUs (AMD EPYC).", "pydefect, finite-size charge corrections, 38 runs: 2 to 3 s each on 4 vCPUs (AMD EPYC), summing to 92 s.", "Our DFT code, r²SCAN single point, 8 runs (56 atoms, 1 k-point): from 15 s (charged cell) to 60 s (spin-polarised, charged cell) on 4 vCPUs (Intel Xeon), summing to 4.1 min.", "Its runs, timed or not, include those on the perfect crystal, and any on an element, but not those behind its hull of competing phases."]}}